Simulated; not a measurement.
{"fragment": "Al(CH3)2", "formula": "AlC2H6", "covered_by": "CH3*, 7 in the cell, or 7.5 a nm²", "face": "NiAl(110)", "about": "Part of a network of reactions for the thermal atomic layer deposition of NiAl on itself. The slab was cut from the crystal at rev-vdW-DF2's lattice (a = 2.881 Å), and is 6.2 Å thick, with its lowest 50% of atoms held and Al and Ni outermost. In rev-vdW-DF2 it had the lowest surface energy of 8 endings of 5 low-index faces that aren't polar, each in its smallest cell, at chemical potentials midway between those of the film's equilibria with its two neighbouring solids. In rev-vdW-DF2's tests of this slab with Cl, CO and an adatom, a finer k-mesh than the energies' moved an energy of adsorption by up to 0.02 eV (1.2%), a wider cell (where the site was the same) by 0.01 eV (1.1%), and more held layers by 0.04 eV (2.9%), where the percentages are of those energies' mean size.", "method": "Plane-wave PAW DFT in our DFT code. rev-vdW-DF2 made the structures and vibrations, from starts that learned potentials proposed, and r²SCAN+rVV10, optB88-vdW and RPBE are single points on those structures. optB88-vdW is close kin to rev-vdW-DF2, so their agreement shows little. RPBE has no dispersion, so it binds large fragments too weakly, to the slab and to each other. A star marks what is adsorbed. Energies are electronic, with no zero-point energy unless they say so. PET-MAD ran with D3 dispersion. The slab is Al32Ni32, with its lowest 32 atoms held, in a cell of 0.94 nm² by 25 Å, with a dipole correction. Its k-mesh is 2×2 shifted for structures and 3×3 for energies, which are extrapolated from a Gaussian smearing of 0.2 eV. Each energy had a search for lower electronic states. rev-vdW-DF2's also tested for a magnet, and the other methods have spin only where it found one. In a bond or a structure the slab's atoms are marked (s) and the layer's (l), and z is from the slab's highest atom under the layer alone. Atoms count as bonded within 1.22 times the sum of their covalent radii plus 0.1 Å, and hollows of different stacking aren't told apart. Wavenumbers are with the slab held still, so by the reduced mass the stretch of a bond to one of its atoms is too low, by up to about half where that atom is much the lighter. The layer is held still too, so the stretch of a heavy atom's bond to one of its light atoms can be several times too low. The layer's copies are spectators, and whatever the equation names is added to them. Every structure has that same count, which stay whole on the slab but are arranged anew, and its energy is taken against the layer alone, as its own search arranged it, which needn't be the lowest way. What is added can squeeze the spectators into the rest of a small cell, which can cost more than on a wide face at this coverage. Only a metal atom that is added, bare or in a complex, may bond to spectators, and not if one of its ligands is their like. Any other bond to one counts as another species, and so as another step. Whether such a layer would form, or last at a process's temperature, isn't tested here.", "the_layer_alone_in_rev-vdW-DF2": {"copies_by_their_bonds": {"C to 1 Al and 2 Ni": 4, "C to 1 Al": 3}}, "known_errors": ["Against 9 binding energies of H, O and small molecules on Ru, Rh and Ir, derived from measurements, the mean absolute error was 0.33 eV (29% of the mean size) in rev-vdW-DF2, 0.49 (43%) in r²SCAN+rVV10, 0.33 (29%) in optB88-vdW and 0.29 (25%) in RPBE. In rev-vdW-DF2, all of them were too strong. RPBE's error is mostly that of NH₃ and two alkanes, which it binds too weakly or not at all. In rev-vdW-DF2, 7 differences between them of over 0.2 eV (0.61 on average) were 25% off, and 100% had the right sign. So rev-vdW-DF2 missed our pass mark (0.2 eV and 25%, with differences under 50% off and 85% right in sign). Trends between faces are barely tested. No measured case had a halogen, a precursor or a large ligand, or was on Mo or a compound.", "In all 26 whole reactions that were checked against tabulated enthalpies (of metal halides, carbonyls and RuO₄), all four methods put the way from the gaseous precursor to the film too far uphill, by a mean 1.6 to 1.9 eV a molecule (47% to 57% of the mean size). Their spread doesn't show this error, and how it's shared among the steps is unknown.", "That check is of clean faces. Among spectators only two values were checked, water's binding among O on Ru and CO's barrier to burning among O on Rh (with 0.44 of a layer, against the measured 0.5), and the mean absolute error was 0.18 eV (20% of the mean size) in rev-vdW-DF2, 0.33 (37%) in r²SCAN+rVV10, 0.18 (21%) in optB88-vdW and 0.27 (30%) in RPBE. These are too few for a pass.", "A lower arrangement may exist. A fragment that is no step's reactant has seldom had such a start.", "Of 161 random states and tops on covered faces, a search twice as long from another seed found one lower by over 0.1 eV for 29 (18%), by 1.12 eV at most, and only a higher one for 25. It found one for 1 of the 2 that had none.", "In 14 random cases with no spin in the narrower cells, VASP's r²SCAN+rVV10 gave the saddles' heights over their two ends within 0.008 eV of this program's on average (1.0% of their mean size), and 0.04 eV at worst."], "search": "The learned potential PET-MAD relaxed 72 starts, and then 32 changes to the lowest. Some were set aside, as a spectator rose out of contact with the slab (26 starts); it bonded to a spectator (18 starts). Another learned potential relaxed the lowest again. DFT relaxed 5 of the proposed structures.", "reaction": "Al(solid) + 2 CH4(g) → Al(CH3)2* + H2(g)", "its_energy_eV": {"covered": {"rev-vdW-DF2": 1.03, "r²SCAN+rVV10": 1.12, "optB88-vdW": 0.8, "RPBE": 2.11, "range": "1.31 eV, 104% of their mean size (0.32 eV without RPBE)", "signs": "agree"}, "clean": {"rev-vdW-DF2": 0.21, "r²SCAN+rVV10": 0.18, "optB88-vdW": 0.07, "RPBE": 0.82}}, "rise_from_the_clean_face_eV": {"rev-vdW-DF2": 0.82, "r²SCAN+rVV10": 0.95, "optB88-vdW": 0.73, "RPBE": 1.29, "range": "0.56 eV, 59% of their mean size (0.22 eV without RPBE)", "signs": "agree"}, "in_rev-vdW-DF2": {"bonded": "Al to 2 Al and 1 Ni", "bonded_on_the_clean_face": "Al to 2 Al and 2 Ni", "bonds_to_the_slab_Å": {"Al1–Ni(s)": [2.37], "Al1–Al(s)": [3.12, 3.15]}, "own_bonds_Å": {"Al1–C2": 1.98, "C2–H3": 1.1, "C2–H4": 1.09, "C2–H5": 1.1, "Al1–C6": 2.0, "C6–H7": 1.1, "C6–H8": 1.1, "C6–H9": 1.11}, "bader_charge_e": 0.57, "bader_charges_e": {"Al1": 2.03, "C2": -0.69, "H3": -0.01, "H4": -0.0, "H5": -0.01, "C6": -0.69, "H7": -0.01, "H8": -0.02, "H9": -0.01}, "work_function_eV": {"the_layer_alone": 4.01, "with_it": 4.28}, "wavenumbers_cm-1": "73 83 115 121 128 171 191 226 252 541 557 576 617 628 714 1157 1173 1387 1390 1402 1410 2909 2917 2962 2973 3038 3090", "to_the_nearest_spectators_Å": ["H8–H(l) 1.85", "H4–H(l) 2.06", "H4–H(l) 2.25"], "structure_Å": "Al1 0.00 0.00 1.99; C2 0.92 1.29 3.17; H3 1.63 0.74 3.81; H4 1.46 2.10 2.68; H5 0.18 1.74 3.86; C6 -0.84 -1.22 3.34; H7 -0.03 -1.50 4.04; H8 -1.37 -2.14 3.07; H9 -1.54 -0.60 3.93; Al(s) 2.32 -0.19 -0.08; Al(s) -0.98 2.15 -0.08; Ni(s) -0.14 -0.16 -0.36; H(l) -2.11 -2.90 1.56; H(l) 3.23 3.13 2.43; H(l) 1.74 4.32 2.49"}, "doubts": ["Some of these results are doubtful; see the notes after them."], "notes_on_the_results": {"doubts": ["In rev-vdW-DF2 1 of 5 starts of Al(CH3)2* didn't stay as they were. The lowest of those bonded to a spectator, or changed or pushed off one, 0.12 eV below the given state, which may be short-lived."]}, "run_times": ["a search for a fragment's layers with the learned potential PET-MAD (128 atoms): 3,520 s on 16 vCPUs (AMD EPYC).", "anneals by molecular dynamics, and relaxations with a learned potential, and not DFT (92 atoms): 120 s on one shared H100.", "relaxations with a learned potential, and not DFT, 2 runs (92 to 101 atoms): 2 to 3 s each on one shared H100.", "rev-vdW-DF2 relaxation of a slab in our DFT code, 10 runs (92 to 101 atoms): 35 to 254 s each on 16 vCPUs (AMD EPYC, Intel Xeon).", "rev-vdW-DF2 single point on a slab in our DFT code, with a search for lower electronic states, 5 runs (92 to 101 atoms): 59 to 415 s each on 16 vCPUs (AMD EPYC, Intel Xeon).", "a search for a fragment's poses with the learned potential PET-MAD (73 atoms): 445 s on 16 vCPUs (AMD EPYC).", "a search for a fragment's poses among spectators with the learned potential PET-MAD (101 atoms): 806 s on 16 vCPUs (Intel Xeon).", "r²SCAN+rVV10 single point on a slab in our DFT code, with a search for lower electronic states, 2 runs (92 to 101 atoms): 86 to 205 s each on 16 vCPUs (AMD EPYC, Intel Xeon).", "optB88-vdW single point on a slab in our DFT code, with a search for lower electronic states, 2 runs (92 to 101 atoms): 50 to 126 s each on 16 vCPUs (Intel Xeon).", "RPBE single point on a slab in our DFT code, with a search for lower electronic states, 2 runs (92 to 101 atoms): 25 to 32 s each on 16 vCPUs (AMD EPYC).", "rev-vdW-DF2 force constants of an adsorbate by finite differences in our DFT code, 2 runs (101 atoms): 254 to 281 s each on 16 vCPUs (AMD EPYC)."]}